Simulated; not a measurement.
{"formula": "HfZrNb4", "space_group": "F-43m", "property": "magnetic moments under pressure", "method": {"name": "r²SCAN, from cells of slightly less and more volume with the shape and atoms relaxed, at 0 K", "program": "dft", "known_error": "In our tests of r²SCAN on three strongly magnetic metals, the net moment's fall with pressure was within 12% of the measured one in two of them, but three times too small in YFe₂, and in 29 crystals whose d ln m/d ln V was 1 or more, another meta-GGA found no magnetic order in half, and typically differed by a factor of two in the rest."}, "notes": ["The values leave out spin–orbit coupling."], "caution": "The crystal's structure or ground state is in some doubt; see the notes after the results.", "structure": {"cell": {"a": 7.827}, "sites": [["Hf", "4a", 0, 0, 0], ["Zr", "4c", 0.25, 0.25, 0.25], ["Nb", "16e", 0.625, 0.625, 0.625]], "relaxed_in": "r²SCAN", "starting_structure": "a calculated one from the Alexandria database"}, "values": {"log_moment_slope_with_log_volume": 7.77, "hydrostatic_bulk_modulus_GPa": 145}, "ground_state": {"method": "r²SCAN", "program": "dft", "energy_above_hull_meV_per_atom": 63, "magnetic_order": "ferromagnetic", "kind_of_order_is_decided_in_this_method": false}, "notes_on_the_results": {"notes": ["With 2% less and more volume (steps of 0.02 in ln V), and the shape and atoms relaxed, in the same magnetic order, the pressure changes by +3.01 and −2.79 GPa, which is a bulk modulus of 145 GPa.", "The integral of the spin density's size, which is 0.14 μB per atom, changes by −14.68% when squeezed and by +16.39% when stretched, so d ln m/d ln V is 7.77. The net moment changes by −0.125 and +0.139 μB per formula unit.", "The remaining notes are on the crystal's structure and ground state.", "The magnetic order is undecided, since the lowest states are too close to rank with confidence. DFT often gives a metal weak moments that the real one lacks, so this one's may not be real."]}, "run_times": {"this_property": ["r²SCAN relaxation in a fixed cell, 3 runs (6 atoms, 9×9×9 k-mesh, spin-polarised): from 12 s to 12 s (both of those: 1 step) on 16 vCPUs (AMD EPYC), summing to 36 s."]}}